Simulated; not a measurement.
{"formula": "CoPd", "space_group": "Cmmm", "property": "magnetic moments under pressure", "method": {"name": "r²SCAN, from cells of slightly less and more volume with the shape and atoms relaxed, at 0 K", "program": "dft", "known_error": "In our tests of r²SCAN on three strongly magnetic metals, the net moment's fall with pressure was within 12% of the measured one in two of them, but three times too small in YFe₂, and in 29 crystals whose d ln m/d ln V was 1 or more, another meta-GGA found no magnetic order in half, and typically differed by a factor of two in the rest."}, "notes": ["The remaining notes are on the crystal's structure and ground state.", "r²SCAN puts the magnetic metals Cr, Fe and Co too low in energy beside many of their compounds, so one that has been made can seem unstable, most of all where that element is among its competing phases.", "r²SCAN can give a metal moments that are too large, or that the real one lacks, and can choose the wrong order."], "caution": "Some of these results are doubtful; see the notes after them.", "values": {"log_moment_slope_with_log_volume": 0.25, "hydrostatic_bulk_modulus_GPa": 186}, "structure": {"cell": {"a": 5.716, "b": 6.863, "c": 2.693}, "sites": [["Co", "4g", 0.1984, 0, 0], ["Pd", "4j", 0, 0.2922, 0.5]], "relaxed_in": "r²SCAN", "starting_structure": "a calculated one from the Alexandria database"}, "ground_state": {"method": "r²SCAN", "program": "dft", "energy_above_hull_meV_per_atom": 75, "magnetic_order": "ferromagnetic"}, "notes_on_the_results": {"notes": ["With 2% less and more volume (steps of 0.02 in ln V), and the shape and atoms relaxed, in the same magnetic order, the pressure changes by +3.91 and −3.54 GPa, which is a bulk modulus of 186 GPa. Each 1% of volume changes a by 0.30%, b by 0.35% and c by 0.35%.", "The integral of the spin density's size, which is 1.36 μB per atom, changes by −0.55% when squeezed and by +0.47% when stretched, so d ln m/d ln V is 0.25. The net moment changes by −0.011 and +0.009 μB per formula unit.", "Its elastic constants didn't settle whether the structure is mechanically stable, and these results are for it with its symmetry kept."]}, "run_times": {"this_property": ["r²SCAN relaxation in a fixed cell, 8 runs (4 atoms, 4,032 k-points, spin-polarised): from 19 s (1 step) to 47 s (4 steps) on 16 vCPUs (AMD EPYC), summing to 4.1 min."]}}